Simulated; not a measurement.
{"formula": "MgCd4S5", "space_group": "R3m", "property": "point defect", "of": {"defect": "S vacancy", "site": ["S", "3a", 0, 0, 0.1497]}, "method": {"name": "HSE06 supercell at one k-point, with the atoms held where r²SCAN+rVV10 left them after a search in PBEsol, and corrected for its size", "program": "VASP 6.6.1, with our DFT code for the band gap and the permittivities, and pydefect 0.10.1 for the correction", "known_error": "Seven anion vacancies' levels were 0.5 eV from measured ones on average."}, "notes": ["The remaining notes are on the crystal's structure and ground state.", "The gap in r²SCAN+rVV10 is typically 20 to 30% too narrow, by our tests."], "structure": {"cell": {"a": 4.108, "c": 50.325}, "sites": [["Mg", "3a", 0, 0, 0], ["Cd", "3a", 0, 0, 0.2], ["Cd", "3a", 0, 0, 0.398], ["Cd", "3a", 0, 0, 0.6008], ["Cd", "3a", 0, 0, 0.7991], ["S", "3a", 0, 0, 0.1497], ["S", "3a", 0, 0, 0.3476], ["S", "3a", 0, 0, 0.5506], ["S", "3a", 0, 0, 0.7488], ["S", "3a", 0, 0, 0.9515]], "relaxed_in": "r²SCAN+rVV10", "starting_structure": "a calculated one from the Alexandria database"}, "values": {"host_band_gap_eV": 2.39, "stable_charges": [2, 0], "transition_levels": [{"charges": "+2/0", "above_valence_band_eV": 1.28, "below_conduction_band_eV": 1.1}]}, "ground_state": {"method": "r²SCAN+rVV10", "program": "our DFT code", "energy_above_hull_meV_per_atom": 16, "magnetic_order": "none"}, "notes_on_the_results": {"notes": ["Charges from +2 to −2 were calculated, in a supercell of 70 atoms whose images lie 10.9 Å apart. There, at one mean-value k-point, away from Γ, VASP relaxed 15 defect structures with PBEsol, and then, with r²SCAN+rVV10, the best at each charge that the defect held. A relaxation stops, often at its first step in the second functional, once it is predicted to gain under 4 meV more in the first or 8 meV in the second, and that gain is counted. One that runs out of steps may have up to 50 meV left. The size correction (after Kumagai and Oba) uses a static permittivity of 8.2 to 8.3 by axis. Of three sites it is on the one that is lowest at a charge of +2, by 0.01 and 0.71 eV in PBEsol. Its other charges were started only there, and on another site its levels may differ. Of the five sites that S has, only three were calculated.", "VASP then ran HSE06 on five of the defect's structures and on the perfect cell, with the atoms held. Those are the states that were stable in r²SCAN or might become so, and the hybrid hasn't tested any other charge. The valence-band top is the perfect cell's highest level, moved by r²SCAN's step from its k-point to the true top, and the gap of 2.4 eV is HSE06's by our DFT code.", "As the Fermi level rises through the gap, the defect's charge goes from +2 to 0. (+2/0) lies 1.28 eV above the valence-band top and 1.10 eV below the conduction-band bottom. It takes more than one electron at once (negative U), and there the charge +1 lies 0.46 eV higher. No negative state was found to be stable in the gap (though the crossing (0/−1) lies only 0.33 eV inside the conduction band).", "Counting from the valence-band top, the study from r²SCAN+rVV10's energies, in the same gap, has (+2/0) at 1.03 eV.", "At a charge of +2, its 4 nearest Cd (at first 2.53 Å away) move about 0.6 Å outwards. At a charge of 0, its 4 nearest Cd (at first 2.53 Å away) move by up to 0.3 Å outwards and 0.6 Å inwards."]}, "run_times": {"this_property": ["Our DFT code, r²SCAN single point, 2 runs (10 atoms): 7 s (49 k-points) and 14 s (196 k-points) on 4 vCPUs (AMD EPYC).", "Our DFT code, r²SCAN single point with band energies, 3 runs (10 atoms): from 8 s (49 k-points, bands at 3 k-points) to 14 s (49 k-points, bands at 28 k-points) on 4 vCPUs (AMD EPYC), summing to 35 s.", "Our DFT code, HSE06 single point (10 atoms, 49 k-points): 30 s on 16 vCPUs (AMD EPYC).", "Our DFT code, r²SCAN DFPT Γ-point phonons, permittivity and Born charges with their ground state (10 atoms, 100 k-points, further k-points of its own for the field's response): 67 s on 16 vCPUs (AMD EPYC).", "pydefect, finite-size charge corrections, 20 runs: 2 to 3 s each on 4 vCPUs, summing to 48 s.", "Its runs, timed or not, include those on the perfect crystal, and the semilocal search for the defect's structures."]}}